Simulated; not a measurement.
{"formula": "Ni3O4", "space_group": "Fd-3m", "property": "optical response and colour of a metal", "method": {"name": "r²SCAN+U (U = 2.4 eV on Ni)", "program": "dft", "known_error": "In our tests on 21 metals, its reflectance near 633 nm missed the measured one by 4 percentage points in the median, but by 19 to 28 in copper, TiN and AuAl₂, and in an earlier test by 38 in VN."}, "notes": ["The spectrum is that of independent particles, without local fields or spin–orbit coupling. The free electrons' damping isn't calculated, but taken as 0.1 eV. The transitions between bands are smeared by 0.1 eV, and their lifetimes, which would smooth peaks and dips, are left out.", "A reflectance is a flat surface's at normal incidence, and the colour is that of its mirror reflection in daylight. They and ε are means over polarisations. The film is free-standing and has that mean ε, and the sunlight is AM1.5G. The sphere is far smaller than the wavelength, and a value for a range is a mean over photon energy. The dip is the lowest clear local minimum from 390 to 750 nm, and its place is only rough.", "These are the figures of the magnetic order that is given, and can change much with that order. The plasma energy and colour can be far off if the moments are false.", "The lowest plasmon is taken as the first energy at which ε₁ rises through zero with an ε₂ under 2, or under 5 if that zero is sharp.", "The remaining notes are on the crystal's structure and ground state.", "r²SCAN+U can choose the wrong magnetic order, or give one to a crystal that really has none."], "caution": "The crystal's structure or ground state is in some doubt; see the notes after the results.", "structure": {"origin_choice": 2, "cell": {"a": 8.172}, "sites": [["Ni", "8a", 0.125, 0.125, 0.125], ["Ni", "16d", 0.5, 0.5, 0.5], ["O", "32e", 0.2571, 0.2571, 0.2571]], "relaxed_in": "r²SCAN+U (U = 2.4 eV on Ni)", "starting_structure": "a guess, made by putting other elements into another crystal's structure, and relaxing or resizing it with learned potentials"}, "values": {"unscreened_plasma_energy_of_free_electrons_eV": 2.87, "lowest_plasmon_eV": null, "interband_onset_eV": null, "reflectance_percent": {"450 nm": 20, "550 nm": 29, "633 nm": 39, "650 nm": 41}, "permittivity_at_633_nm": {"ε1": -0.63, "ε2": 7.3}, "dip_in_reflectance": {"wavelength_nm": 400, "reflectance_percent": 12}, "interband_ε2": {"0.5 eV": 7.6, "0.75 eV": 1.8, "1 eV": 3.2, "1.25 eV": 7.0, "1.5 eV": 7.2, "2 eV": 6.2, "3 eV": 2.4, "5 eV": 3.8}, "plasmonic_quality_−ε1/ε2_at_633_nm": 0.09, "colour_CIELAB": {"L*": 62, "a*": 0, "b*": 14, "C*": 14}, "sunlight_absorbed_by_an_opaque_piece_percent": 65, "daylight_through_a_10_nm_film_percent": 57, "absorption_of_a_small_sphere_in_water_um2_per_um3": {"400 to 700 nm": 26, "700 to 1350 nm": 11}, "mean_interband_ε2_from_800_to_2500_nm": 4.8}, "ground_state": {"method": "r²SCAN+U", "program": "dft", "energy_above_hull_meV_per_atom": 51, "magnetic_order": "ferrimagnetic"}, "notes_on_the_results": {"notes": ["The DFT code chose how many empty bands to sum for the spectrum, and its ε₁ includes the higher ones' part at each photon energy. The spectrum's run starts from the saved density of an earlier SCF, which was checked to have the ground state's energy and moments. That SCF may have taken several tries, with other starts or solvers. Those count in the run's time, but not in its input, iterations or warnings.", "The mean ε₁ first rises through zero at 0.97 eV, but with an ε₂ of 3.7 that is too damped to count as a plasmon. With such a loss a zero counts only if its width is under a fifth of its energy, and this one's width is 0.23 eV, which depends on the assumed damping. The mean ε has no plasmon up to 24 eV.", "Up to 8 eV, the mean ε₂ of the transitions between bands has local peaks of 10 at 1.8 eV, 5.3 at 4.6 eV, 4.3 at 6.2 eV and 2.6 at 7.4 eV. It is already over 1 at 0.3 eV, the lowest energy that is looked at, so no onset is given.", "Between 0.5 and 5 eV, a small sphere of it in water absorbs with its most prominent peak at 2.66 eV, where its cross-section for each volume is 36 μm² per μm³ and ε is 0.42 + 3.9i. By 5 eV that cross-section has risen further, to 66. The sphere's plasmon needs ε₁ near −3.5 and a small ε₂.", "The remaining notes are on the crystal's structure and ground state.", "The crystal's relaxation began in space group I4_1/amd with 14 atoms in the primitive cell, and ended within 0.03 Å of the higher symmetry of space group Fd-3m.", "The Ni ions lie on a symmetry axis and, by a rough count from the net moment, may have their d level partly filled, and no run started from a Jahn–Teller distortion that alternates from ion to ion. So r²SCAN+U could have missed a gap that needs such a distortion, or an order of the orbitals or charges.", "The crystal comes out as a metal with its U, which suits insulators: a U favours moments, and an order of charges or orbitals that would open a gap can be missed."]}, "run_times": {"this_property": ["r²SCAN+U single point with independent-particle optics (14 atoms, 9×9×9 k-mesh, k·p interpolation between the k-points, spin-polarised): 28 min on 16 vCPUs (Intel Xeon)."]}}